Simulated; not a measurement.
{"formula": "Sr4SnRuO8", "space_group": "P4/mmm", "property": "magnetocrystalline anisotropy and orbital moments", "method": {"name": "r²SCAN with spin–orbit coupling, by second variation with a local stand-in for r²SCAN's exchange–correlation kernel in the spins' response", "program": "dft", "known_error": "On 20 ferromagnetic metals in our tests, given their measured structures and orders, it had the measured easy direction for 15 and the anisotropy constant within a factor of two for 10, but another order can reverse its sign."}, "notes": ["These values belong to the calculated collinear order, which may well not be the real one, and another order would have others.", "The finest k-mesh has 1,600 points, with 116 empty bands and a smearing of 0.1 eV.", "An element's sites are numbered as they come in the structure.", "The remaining notes are on the crystal's structure and ground state.", "Without a U, r²SCAN can turn an insulating oxide or halide with moments into a metal.", "The magnetic orders were compared without spin–orbit coupling, which is strong on Ru, and can change which is lowest.", "r²SCAN can give a metal moments that are too large, or that the real one lacks, and can choose the wrong order."], "caution": "The crystal's structure or ground state is in some doubt; see the notes after the results.", "structure": {"cell": {"a": 3.975, "c": 12.648}, "sites": [["Sr", "2g", 0, 0, 0.3572], ["Sr", "2h", 0.5, 0.5, 0.1493], ["Sn", "1a", 0, 0, 0], ["Ru", "1d", 0.5, 0.5, 0.5], ["O", "2e", 0, 0.5, 0.5], ["O", "2f", 0, 0.5, 0], ["O", "2g", 0, 0, 0.1649], ["O", "2h", 0.5, 0.5, 0.3399]], "relaxed_in": "r²SCAN", "starting_structure": "a calculated one, made by putting other elements into a structure from the Materials Project or the Crystallography Open Database and relaxing it with the learned potential PET-OMat"}, "values": {"anisotropy_constant_MJ_per_m3": null}, "ground_state": {"method": "r²SCAN", "program": "dft", "energy_above_hull_meV_per_atom": 15, "magnetic_order": "ferromagnetic", "kind_of_order_is_decided_in_this_method": false}, "notes_on_the_results": {"notes": ["None of the figures below is given as a value, since it is an oxide or a halide that comes out as a metal, which is often false and then spoils the anisotropy.", "Spin–orbit coupling is added to the collinear state by second variation. In r²SCAN the spin moments within atomic spheres are Ru 1.14, O1 0.17, O4 0.06 μB. The net spin moment gives μ₀M = 0.12 T.", "The easy axis comes out as c. Spins at right angles to it, along a, cost 2.04 meV per magnetic atom more, so K = 1.64 MJ/m³, to within about 0.09 from the k-points and their smearing.", "Orbital moments within atomic spheres, in second variation, with the spins along c and then along a, and positive where parallel to the atom's spin: Ru 0.066 and 0.039; O1 0.006 and 0.004; O4 0.009 and 0.003 μB.", "The remaining notes are on the crystal's structure and ground state.", "The magnetic order is undecided, since the lowest states are too close to rank with confidence."]}, "run_times": {"this_property": ["r²SCAN single point with force-theorem magnetic anisotropy, 2 runs (14 atoms, 200 k-points, spin-polarised): 34 s and 58 s (1,600-point k-mesh for the non-self-consistent bands) on 16 vCPUs (AMD EPYC).", "pymatgen, Ewald sums of magnetic dipoles: 1 s on 4 vCPUs (AMD EPYC).", "Together these used 25 vCPU-minutes."]}}